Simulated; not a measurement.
{"material": "amorphous Hf₇₇Al₁₂Ti₁₁ oxide", "nominal_atomic_percent": {"Al": 4.08, "Hf": 26.19, "O": 65.99, "Ti": 3.74}, "how_its_cells_were_made": "The learned potential PET-MAD-S 1.6 cooled 6 melts of about 100 atoms (starting temperature 4100 to 4500 K) at 91 to 99 K/ps, with its pressure corrected to DFT's, to 45% of their starting temperature, and then to 300 K in a few ps. VASP, in r²SCAN+rVV10 without spin, then relaxed each glass's atoms and volume at 0 K. Springs kept the hot anions from pairing. So fast a quench leaves more disorder than a real glass has, and the composition may really crystallise or unmix.", "cell": "Number 3 of 6. One cell's values scatter about the glass's.", "atoms_in_the_cell": {"Al": 4, "Hf": 26, "O": 64, "Ti": 3}, "structure": {"method": "A learned potential's quench, last relaxed in r²SCAN+rVV10 by our DFT code.", "cubic_cell_side_angstrom": 10.499, "positions_angstrom": {"Al": [[7.04, 1.34, 5.64], [3.86, 9.54, 6.5], [9.95, 2.47, 6.6], [3.37, 4.57, 10.31]], "Hf": [[0.91, 9.65, 5.57], [8.12, 9.26, 3.66], [0.15, 6.7, 3.12], [3.61, 2.2, 1.99], [0.42, 0.6, 2.09], [8.6, 4.18, 4.56], [0.72, 2.0, 9.27], [9.98, 6.92, 6.7], [9.19, 9.94, 7.51], [7.9, 3.52, 9.31], [5.65, 3.95, 7.29], [2.74, 6.67, 4.88], [6.86, 6.83, 5.83], [6.97, 1.54, 2.21], [6.26, 9.48, 8.27], [3.68, 1.74, 5.79], [3.26, 9.75, 3.37], [2.23, 4.34, 7.52], [1.66, 9.34, 9.36], [4.13, 6.94, 8.22], [5.56, 5.02, 2.92], [0.35, 5.89, 9.96], [2.96, 7.15, 1.29], [1.47, 3.46, 3.98], [9.14, 8.85, 0.42], [4.36, 1.51, 9.13]], "O": [[2.1, 7.82, 3.01], [3.06, 8.69, 8.0], [5.19, 0.46, 1.89], [6.97, 8.77, 1.15], [8.34, 2.51, 5.71], [6.7, 5.07, 9.96], [6.74, 8.08, 4.37], [5.65, 2.44, 5.84], [2.53, 0.51, 1.82], [9.32, 2.42, 8.35], [4.76, 0.29, 7.48], [7.96, 3.14, 2.95], [1.08, 2.71, 7.42], [5.41, 2.97, 2.63], [4.12, 4.87, 8.66], [0.04, 0.12, 8.93], [1.73, 4.0, 9.63], [0.33, 8.69, 7.31], [10.45, 2.36, 3.11], [5.62, 7.75, 9.58], [7.54, 4.45, 7.5], [2.58, 6.39, 9.81], [9.33, 8.08, 2.47], [8.16, 7.8, 7.2], [8.69, 6.89, 10.49], [2.81, 3.75, 5.61], [4.43, 8.43, 2.31], [7.34, 0.13, 6.91], [9.52, 4.38, 0.03], [9.28, 9.26, 5.2], [10.44, 3.8, 5.44], [2.4, 0.3, 6.42], [1.17, 10.16, 3.7], [0.63, 7.44, 5.09], [2.87, 1.88, 3.95], [2.67, 6.24, 6.84], [2.43, 0.84, 9.43], [8.11, 9.57, 9.26], [7.9, 2.43, 0.62], [9.7, 4.88, 2.85], [0.3, 5.54, 7.9], [8.77, 0.11, 2.0], [4.0, 2.88, 0.11], [4.44, 10.49, 4.86], [5.34, 5.91, 6.83], [5.5, 10.48, 9.87], [10.24, 0.73, 6.31], [2.9, 8.66, 5.24], [8.83, 6.15, 5.24], [2.29, 3.61, 2.12], [4.35, 6.12, 3.97], [1.57, 5.43, 3.92], [3.73, 2.74, 7.64], [7.17, 0.6, 4.03], [0.09, 2.09, 0.68], [0.2, 7.88, 9.64], [5.3, 8.33, 6.87], [4.18, 5.5, 1.19], [6.68, 4.98, 4.67], [3.22, 8.82, 0.18], [1.01, 6.32, 1.33], [6.84, 6.1, 1.98], [0.5, 9.64, 0.75], [6.14, 2.61, 8.79]], "Ti": [[9.42, 3.33, 1.62], [5.27, 9.32, 0.88], [6.91, 6.61, 0.25]]}}, "density": {"method": "The volume that VASP's r²SCAN+rVV10 gave after the learned potential's quench.", "known_error": "It was 4% from the measured density (root mean square) in 45 oxide glasses and dense films.", "g_per_cm3": 8.49}, "thermal_conductivity": {"method": "Calculated by the harmonic theory of Allen and Feldman, in r²SCAN+rVV10 without spin, by our plane-wave PAW DFT code. That relaxed the cell's atoms again at its volume, to 0.003 eV/Å, and found its force constants by perturbation theory, at 500 eV and Γ. They were interpolated to 4×4×4 wavevectors, with the long-ranged forces of the Born charges. A mode's diffusivity sums its couplings to the others by the heat flux, and we gave that sum's delta function a Gaussian's standard deviation of 1.2 meV, which is four spacings of the lower half of the modes. The modes have Bose–Einstein statistics, and the structure is frozen at every temperature. Anharmonicity, the long free paths of sound waves, any electrons' heat and a film's interfaces are left out.", "known_error": "It usually reads low, and it failed its check on films. For about 55 bulk oxide glasses at room temperature, it gave a median 0.8 of the measured value, and 0.65 to 1.1 for eight in ten. About a quarter of those were measured as diffusivities, which we multiplied by our own heat capacities. For 19 oxide and nitride films the median was 0.8 too, but that range was 0.5 to 1.6, and it predicted the changes between one laboratory's films no better than assuming none. In–Zn and In–Ga–Zn oxides read 0.45 to 0.75, and no oxide of Hf or Zr could be checked. Other temperatures are nearly unchecked, and the cold values can be much lower still, as Si₃N₄'s was at 100 K.", "at_300_k_w_per_m_k": 0.841, "along_x_y_and_z_at_300_k_w_per_m_k": [0.856, 0.844, 0.822], "by_temperature_w_per_m_k": {"100 K": 0.39, "150 K": 0.549, "200 K": 0.676, "250 K": 0.771, "300 K": 0.841, "400 K": 0.929, "500 K": 0.98, "600 K": 1.01}}, "dielectric_response": {"method": "Perturbation theory in r²SCAN+rVV10 by our DFT code, on a shifted 2×2×2 mesh, with the ions' part from the harmonic modes at Γ. One soft mode can dominate that part in a cell.", "known_error": "These weren't themselves checked against measurements. In 356 oxide cells both constants were a median 2% above those of a method in VASP, whose static constant erred by about 25% against measured oxides. That one was 1.6 to 1.8 times too high for five of nine films with much La or Zr, and only 0.4 to 0.6 of the four highest measured constants, those of Nb₂O₅, SrTa₂O₆, LaLuO₃ and a bismuth borate.", "electronic_dielectric_constant": 4.35, "static_dielectric_constant": 18.8, "mean_born_charges_e": {"Al": 3.12, "Hf": 5.03, "O": -2.45, "Ti": 4.59}}, "run_times": ["r²SCAN+rVV10 relaxation, perturbation theory with a field and Allen–Feldman sums in our DFT code (97 atoms): 766 s on 16 vCPUs (AMD EPYC)."]}